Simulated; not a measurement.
{"formula": "Ba2Pt4InAs3", "space_group": "P-4m2", "property": "orbital make-up of the electronic states", "method": {"name": "r²SCAN, with Löwdin's projections of the states", "program": "our DFT code", "known_error": "In our tests on 61 crystals, our DFT code and VASP agreed within 0.05 eV on a centre and 1 point on a share nine times in ten, but another choice of orbitals often changes a share by 10 to 60% of itself, and typically moves a centre by 0.1 eV, or by 0.3 for an early metal's d and 0.7 for a metal's p."}, "notes": ["Our DFT code projects the states on free atoms' orbitals, made orthogonal by Löwdin's method, and our own script averages over energy, so counts and shares are approximate.", "A shell's centre is the mean energy of the middle 80% of its filled states, over all its element's atoms, and its marks are the means around their 10% and 90% points. Its count includes its share of the bonds, so a formally empty shell has one too.", "Energies are from the Fermi level, and states are counted down to −12 eV, or −17 for Ba 5p, In 5s, In 5p, As 4s and As 4p. A shell may have gaps between its marks, so its centre is a mean and needn't be a level. Weight in a distant band can pull a mark far out, and the centre too.", "Densities of states are of both spins, and are converged to about 5%, except beside narrow peaks and in dips. Those at the Fermi level are averaged over about 0.1 eV, so beside a steep edge they take in its tail.", "The rest of the states lies in shells that aren't named, such as most elements' outer s, or in no orbital, as between the atoms. Most metals' empty p shells aren't projected on, so their neighbours' counts and shares take in part of that weight.", "The empty d shell of Ba is projected on for the shares, and not for the counts.", "The d shell of Ba is wide enough to take in part of the neighbours' states, so its weight at the Fermi level can be too high.", "These states are calculated without spin–orbit coupling, which would split Ba 5p, In 5p and Pt 5d."], "values": {"filled_shells": {"Ba 5p": {"electrons_per_atom": 6.0, "centre_eV": -13.28, "lower_mark_eV": -13.7, "upper_mark_eV": -11.7}, "Pt 5d": {"electrons_per_atom": 9.1, "centre_eV": -3.31, "lower_mark_eV": -5.2, "upper_mark_eV": -1.5}, "In 5s": {"electrons_per_atom": 1.4, "centre_eV": -5.79, "lower_mark_eV": -8.2, "upper_mark_eV": -1.2}, "In 5p": {"electrons_per_atom": 2.0, "centre_eV": null, "lower_mark_eV": null, "upper_mark_eV": -0.3}, "As 4s": {"electrons_per_atom": 1.7, "centre_eV": -11.43, "lower_mark_eV": -13.1, "upper_mark_eV": -4.8}, "As 4p": {"electrons_per_atom": 3.7, "centre_eV": -4.01, "lower_mark_eV": -6.3, "upper_mark_eV": -0.6}}, "states_at_the_fermi_level_per_eV_per_atom": 0.58, "mean_states_per_eV_per_atom_in_ranges_from_the_fermi_level": {"−1.5 to 0 eV": 0.54, "−0.3 to 0 eV": 0.56, "0 to 0.3 eV": 0.48, "0 to 1.5 eV": 0.38}, "shares_at_the_fermi_level_percent": {"Pt 5d": 33, "As 4p": 28, "Ba 5d": 18, "In 5p": 10, "As 4s": 3, "In 5s": 2, "the rest": 7}, "states_at_the_fermi_level_per_eV_per_atom_of_its_element": {"Ba 5d": 0.51, "Pt 5d": 0.47, "In 5s": 0.089, "In 5p": 0.57, "As 4s": 0.057, "As 4p": 0.54}}, "structure": {"cell": {"a": 4.582, "c": 10.368}, "sites": [["Ba", "2g", 0, 0.5, 0.2437], ["Pt", "1a", 0, 0, 0], ["Pt", "1b", 0.5, 0.5, 0], ["Pt", "2g", 0, 0.5, 0.634], ["In", "1c", 0.5, 0.5, 0.5], ["As", "1d", 0, 0, 0.5], ["As", "2g", 0, 0.5, 0.8817]], "relaxed_in": "r²SCAN", "starting_structure": "a calculated one from the Alexandria database"}, "ground_state": {"method": "r²SCAN", "program": "our DFT code", "energy_above_hull_meV_per_atom": 136, "magnetic_order": "none"}, "notes_on_the_results": {"notes": ["Part of In 5p lies far down, among the s bands, which pull its lower mark down to −10.9 eV, and can pull its centre too, which comes out at −3.73 eV, so neither is given as a value.", "Within 1.5 eV of the Fermi level the density of states, per eV and atom and averaged over about 0.1 eV, is highest (0.91) at −0.95 eV. It stays above half of that from −1.13 to +0.18 eV. Within 1.5 eV of the Fermi level it is lowest (0.25) at +1.40 eV."]}, "run_times": {"this_property": ["Our DFT code, r²SCAN single point with density of states, 2 runs (10 atoms, 256 k-points, 1,372-point k-mesh for the density of states): 53 to 55 s each on 16 vCPUs (Intel Xeon).", "Of these, the runs added for the analysis of the shells (methods run: r²SCAN) used 14 vCPU-minutes.", "Of these, the runs added for the analysis of the Fermi level (methods run: r²SCAN) used 15 vCPU-minutes.", "A calculation may also rest on runs that weren't added for it."]}}